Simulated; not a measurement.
{"formula": "Tl4Pm3ErS8", "space_group": "R-3m", "property": "effective masses", "method": {"name": "r²SCAN+rVV10 without spin–orbit coupling or phonons, as the bare bands' conductivity masses, averaged over each edge's carriers at 300 K", "program": "Our DFT code and BoltzTraP2 26.3.1", "known_error": "We have no test with 4f electrons in the core, and in our tests against HSE06 with spin–orbit coupling, r²SCAN's mean masses were 8% off for the electrons of 12 semiconductors and 13% off for the holes of nine, which were mostly too light."}, "notes": ["A carrier's mass is the harmonic mean over directions.", "The distance to the next band is the least at one k-point, among the states within 0.1 eV of the edge.", "Real 4f levels, which are left out, can lie within the gap, and then take the place of a band edge.", "The calculated cell is nearly 4 copies of a smaller one. That folds the bands, so the next band can be the same one, brought from another wavevector.", "The remaining notes are on the crystal's structure and ground state.", "Pm and Er are calculated as trivalent, with their 4f electrons held in the core, so those moments and levels are left out. Their PAW files are pslibrary's, regenerated with an added f projector that was set by agreement with VASP.", "The gap in r²SCAN+rVV10 is typically 20 to 30% too narrow, by our tests.", "The ground state's values with spin–orbit coupling are our DFT code's without it, plus the changes that VASP finds in r²SCAN, since our DFT code can't add it with our PAW files that hold 4f electrons in the core."], "structure": {"cell": {"a": 8.14, "c": 22.332}, "sites": [["Tl", "3a", 0, 0, 0], ["Tl", "9e", 0.5, 0, 0], ["Pm", "9d", 0.5, 0, 0.5], ["Er", "3b", 0, 0, 0.5], ["S", "6c", 0, 0, 0.2357], ["S", "18h", 0.1622, 0.8378, 0.5676]], "relaxed_in": "r²SCAN+rVV10", "starting_structure": "a calculated one from the Alexandria database"}, "values": {"electron_mass_mₑ": 0.99, "electron_masses_by_direction_mₑ": {"in the ab plane": 0.69, "along c": 7.4}, "electron_density_of_states_mass_mₑ": 1.3, "effective_density_of_conduction_states_at_300_K_per_cm3": 3.9e+19, "distance_to_the_next_conduction_band_eV": 0.1, "hole_mass_mₑ": 0.36, "hole_masses_by_direction_mₑ": {"in the ab plane": 0.54, "along c": 0.21}, "hole_density_of_states_mass_mₑ": 0.38, "effective_density_of_valence_states_at_300_K_per_cm3": 5.9e+18, "distance_to_the_next_valence_band_eV": 0.64}, "ground_state": {"method": "r²SCAN+rVV10", "program": "our DFT code", "energy_above_hull_meV_per_atom": 4, "magnetic_order_without_4f_moments": "none"}, "run_times": {"this_property": ["Our DFT code, r²SCAN+rVV10 single point with band energies, 6 runs (16 atoms, 25 k-points): from 4 s (bands at 19 k-points) to 35 s (bands at 320 k-points) on 16 vCPUs, summing to 88 s.", "BoltzTraP2, band interpolation and Boltzmann transport (16 atoms, 7 bands, 371 irreducible k-points): 9 s on 4 vCPUs (Intel Xeon).", "Together these used 24 vCPU-minutes."]}}